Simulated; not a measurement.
{"formula": "Y2CoPt4Ge3", "space_group": "P-4m2", "property": "Bader charges", "method": {"name": "r²SCAN, with Bader's analysis of the density", "program": "our DFT code", "known_error": "In our tests on over 100 crystals, our DFT code's and VASP's mean charges of an element differed by 0.01 e in the median, and by about 0.3 e at most, in perchlorates, where our DFT code's match a calculation with all the electrons."}, "notes": ["Sites are numbered by element in the order of the structure's list, and are given only where an element's atoms differ by 0.05 e or more.", "A Bader charge is not an oxidation state: in a salt it's usually smaller, and in an alloy it also counts how the atoms share the space.", "Our own script averages the atoms' charges, and gives any maximum of the density on a bond between two like atoms of a non-metal or metalloid to those atoms.", "Electrons between the atoms, as in an electride, count as an atom's unless the density has a maximum there.", "The values leave out spin–orbit coupling.", "The remaining notes are on the crystal's structure and ground state.", "r²SCAN puts the magnetic metals Cr, Fe and Co too low in energy beside many of their compounds, so one that has been made can seem unstable, most of all where that element is among its competing phases.", "r²SCAN can give a metal moments that are too large, or that the real one lacks, and can choose the wrong order."], "caution": "The crystal's structure or ground state is in some doubt; see the notes after the results.", "values": {"mean_charges_e": {"Y": 1.84, "Co": 0.34, "Pt": -1.21, "Ge": 0.27}, "charges_of_unlike_sites_e": {"Pt1": -0.92, "Pt2": -0.92, "Pt3": -1.5, "Ge1": 0.18, "Ge2": 0.32}, "mean_basin_volumes_Å3": {"Y": 15.4, "Co": 12.7, "Pt": 23.0, "Ge": 15.2}}, "structure": {"cell": {"a": 4.2, "c": 10.251}, "sites": [["Y", "2g", 0, 0.5, 0.2436], ["Co", "1a", 0, 0, 0], ["Pt", "1c", 0.5, 0.5, 0.5], ["Pt", "1d", 0, 0, 0.5], ["Pt", "2g", 0, 0.5, 0.8686], ["Ge", "1b", 0.5, 0.5, 0], ["Ge", "2g", 0, 0.5, 0.6352]], "relaxed_in": "r²SCAN", "starting_structure": "a calculated one from the Alexandria database"}, "ground_state": {"method": "r²SCAN", "program": "our DFT code", "energy_above_hull_meV_per_atom": 50, "magnetic_order": "ferromagnetic", "kind_of_order_is_decided_in_this_method": false}, "notes_on_the_results": {"notes": ["The remaining notes are on the crystal's structure and ground state.", "The magnetic order is undecided, since the lowest states are too close to rank with confidence."]}, "run_times": {"this_property": ["Our DFT code, r²SCAN single point with Bader charges (10 atoms, 576 k-points, spin-polarised): 5.6 min on 16 vCPUs (Intel Xeon)."]}}